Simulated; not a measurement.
{"material": "amorphous Ho₀.₅Sr₀.₅O₁.₀₇N₀.₁₂ on GaN", "family": "amorphous insulators on GaN and silicon carbide", "design": {"channel": "GaN", "host": "Sr", "guest": "Ho", "share": 0.5, "nitrogen": 0.1}, "what": "one periodic stack of amorphous Ho₀.₅Sr₀.₅O₁.₀₇N₀.₁₂ and GaN(0001), with two interfaces", "formula": "Ga120Ho24Sr24H18N126O60", "method": "Quenched from the melt with the learned potential PET-MAD, and partly relaxed in r²SCAN (our DFT code) with the channel's inner planes held. The barriers use this stack's line-up, HSE06 edges for the channel, and dielectric-dependent PBE0 edges for the vibrating glass. The channel is two mirrored halves, whose backs are capped with hydrogen and face each other across a gap.", "check_against_measurements": {"summary": "Barriers for holes were compared with 18 photoemission values from three groups, mostly of simple oxides on GaN. A change of insulator within one group's values was 0.63 eV off, against 1.03 eV for predicting no change, but among the metal oxides alone it was hardly better than predicting no change. Barriers for electrons failed the same check (1.6 eV off, no better than no change), and oxynitrides, the interface's own dipole and the other properties are unchecked.", "properties": {"barrier for holes": {"bar": "missed, with an error in a change of 0.63 eV, where 0.5 was allowed and predicting no change gives 1.03", "least_change_taken_as_resolved": "0.65 eV"}}, "failed": {"barrier for electrons": "an error in a change of 1.63 eV, against a bar of 0.50 and 1.60 for predicting no change"}}, "known_limit": "Against 12 measured cases on GaN and SiC, ten of this method's conduction edges were within about 0.8 eV, as often high as low. MgO's was about 3 eV too low, and that of an oxide of Al and Ti 1.5 eV too high. So a change in the barrier for electrons between insulators was no better than predicting none. Where our DFT code holds a lanthanide's 4f shell in the core, it uses pslibrary's PAW files with an added f projector. That projector was set by agreement with VASP, so a repeat in VASP isn't wholly independent.", "caveats": ["The learned potential treated Ho as Y. DFT has Ho with its 4f shell in the core, so the edges leave out any 4f levels.", "By our own rule, a cell is partly crystallised if its cations' strongest Bragg peak is over half a perfect crystal's. Glassy ones have 0.15 to 0.4 of it, and some lie between.", "The hybrid's gaps of these glasses can miss those of real films by about 2 eV either way. Silica's is 9.9 eV against a measured 8.9 (Afanas'ev and Stesmans, 2000), and MgO's barriers on GaN are 2.3 eV for holes and 0.1 for electrons, against a measured 1.2 and 2.8 (Supardan and colleagues, 2019)."], "quench_ps": 14.1, "partly_crystallised": false, "strongest_bragg_peak_of_the_cations": 0.39, "barriers_ev": {"electrons": 1.264, "holes": -0.742}, "r2scan_gap_at_one_k_point_ev": 0.723, "largest_force_left_ev_angstrom": 0.126, "structure_from_learned_potential": {"lattice_angstrom": [[9.567, 5.524, 0.0], [-9.567, 5.524, 0.0], [0.0, 0.0, 49.456]], "sites_fractional": [["Ga", 0.0062, 0.4975, 0.5697], ["Ga", 0.1551, 0.8291, 0.5681], ["Ga", 0.0039, 0.0154, 0.5694], ["Ga", 0.1841, 0.3427, 0.569], ["Ga", 0.338, 0.681, 0.5679], ["Ga", 0.3356, 0.1604, 0.5686], ["Ga", 0.4978, 0.5009, 0.5568], ["Ga", 0.6652, 0.8323, 0.5689], ["Ga", 0.5013, 0.0013, 0.5721], ["Ga", 0.6742, 0.3438, 0.5688], ["Ga", 0.8338, 0.6696, 0.5692], ["Ga", 0.8333, 0.1683, 0.5585], ["N", 0.1646, 0.6662, 0.5548], ["N", 0.3317, 0.9937, 0.5554], ["N", 0.175, 0.173, 0.555], ["N", 0.3353, 0.5116, 0.5528], ["N", 0.5063, 0.8415, 0.5546], ["N", 0.5009, 0.3325, 0.5547], ["N", 0.6676, 0.6684, 0.5536], ["N", 0.8316, 0.9991, 0.5544], ["N", 0.6665, 0.1725, 0.5549], ["N", 0.8423, 0.5056, 0.5554], ["N", 0.9942, 0.842, 0.5552], ["N", 0.0088, 0.3325, 0.5549], ["Ga", 0.1662, 0.667, 0.5154], ["Ga", 0.333, 0.998, 0.5158], ["Ga", 0.1677, 0.1671, 0.5155], ["Ga", 0.3305, 0.5017, 0.5134], ["Ga", 0.5009, 0.8349, 0.5155], ["Ga", 0.4997, 0.3297, 0.5141], ["Ga", 0.6703, 0.6701, 0.5139], ["Ga", 0.8335, 0.9972, 0.5142], ["Ga", 0.6631, 0.1663, 0.5146], ["Ga", 0.8353, 0.5013, 0.5157], ["Ga", 0.9997, 0.8347, 0.5156], ["Ga", 0.0036, 0.3362, 0.5144], ["N", 0.0, 0.5, 0.5019], ["N", 0.1667, 0.8333, 0.5019], ["N", 0.0, 0.0, 0.5019], ["N", 0.1667, 0.3333, 0.5019], ["N", 0.3333, 0.6667, 0.5019], ["N", 0.3333, 0.1667, 0.5019], ["N", 0.5, 0.5, 0.5019], ["N", 0.6667, 0.8333, 0.5019], ["N", 0.5, 0.0, 0.5019], ["N", 0.6667, 0.3333, 0.5019], ["N", 0.8333, 0.6667, 0.5019], ["N", 0.8333, 0.1667, 0.5019], ["Ga", 0.0, 0.5, 0.4623], ["Ga", 0.1667, 0.8333, 0.4623], ["Ga", 0.0, 0.0, 0.4623], ["Ga", 0.1667, 0.3333, 0.4623], ["Ga", 0.3333, 0.6667, 0.4623], ["Ga", 0.3333, 0.1667, 0.4623], ["Ga", 0.5, 0.5, 0.4623], ["Ga", 0.6667, 0.8333, 0.4623], ["Ga", 0.5, 0.0, 0.4623], ["Ga", 0.6667, 0.3333, 0.4623], ["Ga", 0.8333, 0.6667, 0.4623], ["Ga", 0.8333, 0.1667, 0.4623], ["N", 0.1667, 0.6667, 0.4494], ["N", 0.3333, 1.0, 0.4494], ["N", 0.1667, 0.1667, 0.4494], ["N", 0.3333, 0.5, 0.4494], ["N", 0.5, 0.8333, 0.4494], ["N", 0.5, 0.3333, 0.4494], ["N", 0.6667, 0.6667, 0.4494], ["N", 0.8333, 1.0, 0.4494], ["N", 0.6667, 0.1667, 0.4494], ["N", 0.8333, 0.5, 0.4494], ["N", 0.0, 0.8333, 0.4494], ["N", 1.0, 0.3333, 0.4494], ["Ga", 0.1667, 0.6667, 0.4098], ["Ga", 0.3333, 1.0, 0.4098], ["Ga", 0.1667, 0.1667, 0.4098], ["Ga", 0.3333, 0.5, 0.4098], ["Ga", 0.5, 0.8333, 0.4098], ["Ga", 0.5, 0.3333, 0.4098], ["Ga", 0.6667, 0.6667, 0.4098], ["Ga", 0.8333, 1.0, 0.4098], ["Ga", 0.6667, 0.1667, 0.4098], ["Ga", 0.8333, 0.5, 0.4098], ["Ga", 0.0, 0.8333, 0.4098], ["Ga", 1.0, 0.3333, 0.4098], ["N", 0.0, 0.5, 0.3968], ["N", 0.1667, 0.8333, 0.3968], ["N", 0.0, 0.0, 0.3968], ["N", 0.1667, 0.3333, 0.3968], ["N", 0.3333, 0.6667, 0.3968], ["N", 0.3333, 0.1667, 0.3968], ["N", 0.5, 0.5, 0.3968], ["N", 0.6667, 0.8333, 0.3968], ["N", 0.5, 0.0, 0.3968], ["N", 0.6667, 0.3333, 0.3968], ["N", 0.8333, 0.6667, 0.3968], ["N", 0.8333, 0.1667, 0.3968], ["Ga", 0.0, 0.5, 0.3573], ["Ga", 0.1667, 0.8333, 0.3573], ["Ga", 0.0, 0.0, 0.3573], ["Ga", 0.1667, 0.3333, 0.3573], ["Ga", 0.3333, 0.6667, 0.3573], ["Ga", 0.3333, 0.1667, 0.3573], ["Ga", 0.5, 0.5, 0.3573], ["Ga", 0.6667, 0.8333, 0.3573], ["Ga", 0.5, 0.0, 0.3573], ["Ga", 0.6667, 0.3333, 0.3573], ["Ga", 0.8333, 0.6667, 0.3573], ["Ga", 0.8333, 0.1667, 0.3573], ["N", 0.1667, 0.6667, 0.3443], ["N", 0.3333, 1.0, 0.3443], ["N", 0.1667, 0.1667, 0.3443], ["N", 0.3333, 0.5, 0.3443], ["N", 0.5, 0.8333, 0.3443], ["N", 0.5, 0.3333, 0.3443], ["N", 0.6667, 0.6667, 0.3443], ["N", 0.8333, 1.0, 0.3443], ["N", 0.6667, 0.1667, 0.3443], ["N", 0.8333, 0.5, 0.3443], ["N", 0.0, 0.8333, 0.3443], ["N", 1.0, 0.3333, 0.3443], ["H", 0.3333, 1.0, 0.3237], ["H", 0.1667, 0.1667, 0.3237], ["H", 0.3333, 0.5, 0.3237], ["H", 0.5, 0.8333, 0.3237], ["H", 0.6667, 0.6667, 0.3237], ["H", 0.6667, 0.1667, 0.3237], ["H", 0.8333, 0.5, 0.3237], ["H", 0.0, 0.8333, 0.3237], ["H", 1.0, 0.3333, 0.3237], ["Ga", 0.0015, 0.5005, 0.0075], ["Ga", 0.1642, 0.8261, 0.0008], ["Ga", 0.0091, 0.0025, 0.9985], ["Ga", 0.1641, 0.3375, 0.9964], ["Ga", 0.3451, 0.6669, 0.9971], ["Ga", 0.3362, 0.1668, 0.0058], ["Ga", 0.4971, 0.4912, 0.9979], ["Ga", 0.6688, 0.8315, 0.0081], ["Ga", 0.4998, 0.0058, 0.9985], ["Ga", 0.6813, 0.3348, 0.9961], ["Ga", 0.8323, 0.6722, 0.0001], ["Ga", 0.826, 0.153, 0.9967], ["N", 0.1761, 0.6629, 0.0135], ["N", 0.3295, 0.996, 0.0137], ["N", 0.171, 0.1749, 0.0123], ["N", 0.3329, 0.4968, 0.0118], ["N", 0.5025, 0.8383, 0.0126], ["N", 0.5102, 0.3307, 0.0119], ["N", 0.6588, 0.6587, 0.0141], ["N", 0.84, 0.9982, 0.0132], ["N", 0.6705, 0.1668, 0.0121], ["N", 0.8357, 0.5057, 0.0132], ["N", 0.0016, 0.8351, 0.0136], ["N", 0.9927, 0.3254, 0.0116], ["Ga", 0.1699, 0.6678, 0.0532], ["Ga", 0.3331, 0.9986, 0.0532], ["Ga", 0.1661, 0.1681, 0.0525], ["Ga", 0.3331, 0.4995, 0.0513], ["Ga", 0.4979, 0.8338, 0.0528], ["Ga", 0.5033, 0.3348, 0.0523], ["Ga", 0.6653, 0.6636, 0.0535], ["Ga", 0.8364, 0.0022, 0.0531], ["Ga", 0.6676, 0.1672, 0.0514], ["Ga", 0.8314, 0.5003, 0.0531], ["Ga", 0.0001, 0.834, 0.0525], ["Ga", 0.9992, 0.3299, 0.0524], ["N", 0.0, 0.5, 0.0655], ["N", 0.1667, 0.8333, 0.0655], ["N", 0.0, 0.0, 0.0655], ["N", 0.1667, 0.3333, 0.0655], ["N", 0.3333, 0.6667, 0.0655], ["N", 0.3333, 0.1667, 0.0655], ["N", 0.5, 0.5, 0.0655], ["N", 0.6667, 0.8333, 0.0655], ["N", 0.5, 0.0, 0.0655], ["N", 0.6667, 0.3333, 0.0655], ["N", 0.8333, 0.6667, 0.0655], ["N", 0.8333, 0.1667, 0.0655], ["Ga", 0.0, 0.5, 0.105], ["Ga", 0.1667, 0.8333, 0.105], ["Ga", 0.0, 0.0, 0.105], ["Ga", 0.1667, 0.3333, 0.105], ["Ga", 0.3333, 0.6667, 0.105], ["Ga", 0.3333, 0.1667, 0.105], ["Ga", 0.5, 0.5, 0.105], ["Ga", 0.6667, 0.8333, 0.105], ["Ga", 0.5, 0.0, 0.105], ["Ga", 0.6667, 0.3333, 0.105], ["Ga", 0.8333, 0.6667, 0.105], ["Ga", 0.8333, 0.1667, 0.105], ["N", 0.1667, 0.6667, 0.118], ["N", 0.3333, 1.0, 0.118], ["N", 0.1667, 0.1667, 0.118], ["N", 0.3333, 0.5, 0.118], ["N", 0.5, 0.8333, 0.118], ["N", 0.5, 0.3333, 0.118], ["N", 0.6667, 0.6667, 0.118], ["N", 0.8333, 1.0, 0.118], ["N", 0.6667, 0.1667, 0.118], ["N", 0.8333, 0.5, 0.118], ["N", 0.0, 0.8333, 0.118], ["N", 1.0, 0.3333, 0.118], ["Ga", 0.1667, 0.6667, 0.1575], ["Ga", 0.3333, 1.0, 0.1575], ["Ga", 0.1667, 0.1667, 0.1575], ["Ga", 0.3333, 0.5, 0.1575], ["Ga", 0.5, 0.8333, 0.1575], ["Ga", 0.5, 0.3333, 0.1575], ["Ga", 0.6667, 0.6667, 0.1575], ["Ga", 0.8333, 1.0, 0.1575], ["Ga", 0.6667, 0.1667, 0.1575], ["Ga", 0.8333, 0.5, 0.1575], ["Ga", 0.0, 0.8333, 0.1575], ["Ga", 1.0, 0.3333, 0.1575], ["N", 0.0, 0.5, 0.1705], ["N", 0.1667, 0.8333, 0.1705], ["N", 0.0, 0.0, 0.1705], ["N", 0.1667, 0.3333, 0.1705], ["N", 0.3333, 0.6667, 0.1705], ["N", 0.3333, 0.1667, 0.1705], ["N", 0.5, 0.5, 0.1705], ["N", 0.6667, 0.8333, 0.1705], ["N", 0.5, 0.0, 0.1705], ["N", 0.6667, 0.3333, 0.1705], ["N", 0.8333, 0.6667, 0.1705], ["N", 0.8333, 0.1667, 0.1705], ["Ga", 0.0, 0.5, 0.2101], ["Ga", 0.1667, 0.8333, 0.2101], ["Ga", 0.0, 0.0, 0.2101], ["Ga", 0.1667, 0.3333, 0.2101], ["Ga", 0.3333, 0.6667, 0.2101], ["Ga", 0.3333, 0.1667, 0.2101], ["Ga", 0.5, 0.5, 0.2101], ["Ga", 0.6667, 0.8333, 0.2101], ["Ga", 0.5, 0.0, 0.2101], ["Ga", 0.6667, 0.3333, 0.2101], ["Ga", 0.8333, 0.6667, 0.2101], ["Ga", 0.8333, 0.1667, 0.2101], ["N", 0.1667, 0.6667, 0.223], ["N", 0.3333, 1.0, 0.223], ["N", 0.1667, 0.1667, 0.223], ["N", 0.3333, 0.5, 0.223], ["N", 0.5, 0.8333, 0.223], ["N", 0.5, 0.3333, 0.223], ["N", 0.6667, 0.6667, 0.223], ["N", 0.8333, 1.0, 0.223], ["N", 0.6667, 0.1667, 0.223], ["N", 0.8333, 0.5, 0.223], ["N", 0.0, 0.8333, 0.223], ["N", 1.0, 0.3333, 0.223], ["H", 0.3333, 1.0, 0.2436], ["H", 0.1667, 0.1667, 0.2436], ["H", 0.3333, 0.5, 0.2436], ["H", 0.5, 0.8333, 0.2436], ["H", 0.6667, 0.6667, 0.2436], ["H", 0.6667, 0.1667, 0.2436], ["H", 0.8333, 0.5, 0.2436], ["H", 0.0, 0.8333, 0.2436], ["H", 1.0, 0.3333, 0.2436], ["O", 0.4818, 0.0276, 0.9632], ["O", 0.6265, 0.7701, 0.8586], ["Sr", 0.518, 0.5056, 0.8702], ["Ho", 0.22, 0.536, 0.6311], ["O", 0.0545, 0.3838, 0.7613], ["N", 0.3429, 0.5421, 0.8387], ["Sr", 0.2574, 0.1055, 0.7534], ["Sr", 0.3538, 0.4388, 0.6877], ["Ho", 0.6312, 0.8107, 0.9366], ["Ho", 0.2107, 0.2018, 0.6294], ["Ho", 0.241, 0.6532, 0.8192], ["O", 0.5651, 0.5489, 0.7151], ["Sr", 0.9505, 0.0424, 0.8269], ["O", 0.7439, 0.3663, 0.7852], ["O", 0.0789, 0.2885, 0.8344], ["N", 0.8417, 0.8832, 0.9196], ["O", 0.7477, 0.3625, 0.9611], ["O", 0.2425, 0.7899, 0.8495], ["O", 0.1352, 0.3611, 0.9601], ["Sr", 0.6021, 0.4969, 0.7619], ["O", 0.177, 0.9261, 0.9083], ["Ho", 0.1954, 0.0869, 0.8801], ["O", 0.5643, 0.218, 0.7122], ["O", 0.4629, 0.8283, 0.8122], ["Ho", 0.542, 0.2025, 0.6318], ["Ho", 0.4609, 0.8666, 0.77], ["Ho", 0.287, 0.5156, 0.7541], ["O", 0.8048, 0.7033, 0.9654], ["Sr", 0.6774, 0.1897, 0.7508], ["O", 0.3181, 0.1713, 0.8395], ["O", 0.1037, 0.3115, 0.6553], ["O", 0.0063, 0.0763, 0.6052], ["O", 0.1346, 0.7766, 0.9659], ["Ho", 0.9803, 0.1653, 0.7458], ["Sr", 0.6905, 0.4487, 0.691], ["Ho", 0.6519, 0.0985, 0.6886], ["O", 0.5493, 0.9148, 0.9134], ["O", 0.4347, 0.6288, 0.652], ["O", 0.7835, 0.6123, 0.8711], ["Ho", 0.9511, 0.7592, 0.7144], ["Sr", 0.0454, 0.704, 0.8787], ["Ho", 0.5431, 0.854, 0.6333], ["O", 0.0188, 0.1185, 0.8843], ["O", 0.0155, 0.5633, 0.8109], ["O", 0.2589, 0.5558, 0.7133], ["O", 0.3346, 0.3595, 0.7732], ["Sr", 0.1959, 0.9351, 0.8173], ["N", 0.5575, 0.7158, 0.7654], ["Sr", 0.2993, 0.783, 0.6988], ["Sr", 0.5407, 0.2343, 0.8139], ["O", 0.4333, 0.3138, 0.6544], ["O", 0.1676, 0.6806, 0.6546], ["Ho", 0.852, 0.8628, 0.7723], ["O", 0.1768, 0.8982, 0.7177], ["O", 0.7995, 0.0888, 0.9612], ["O", 0.2471, 0.6855, 0.7711], ["O", 0.2691, 0.3906, 0.6033], ["Sr", 0.8164, 0.5976, 0.819], ["Sr", 0.4297, 0.7708, 0.8746], ["O", 0.4798, 0.4537, 0.962], ["Ho", 0.6277, 0.7728, 0.7214], ["O", 0.8535, 0.6879, 0.6717], ["O", 0.0956, 0.7944, 0.6037], ["N", 0.5145, 0.0127, 0.6097], ["Sr", 0.0174, 0.421, 0.6954], ["Sr", 0.9233, 0.3138, 0.8038], ["Ho", 0.9918, 0.5696, 0.7638], ["O", 0.3456, 0.7078, 0.6046], ["O", 0.5506, 0.4665, 0.8172], ["O", 0.4381, 0.0631, 0.7788], ["O", 0.4395, 0.9911, 0.6654], ["Sr", 0.5497, 0.5384, 0.6217], ["Sr", 0.8771, 0.2079, 0.6275], ["Sr", 0.8935, 0.8547, 0.6315], ["O", 0.9308, 0.2882, 0.9115], ["O", 0.9489, 0.6122, 0.923], ["O", 0.1486, 0.0067, 0.6534], ["Ho", 0.0008, 0.8289, 0.9405], ["O", 0.0374, 0.9098, 0.8542], ["O", 0.8567, 0.1902, 0.7136], ["O", 0.0153, 0.4541, 0.6059], ["O", 0.0511, 0.0294, 0.9626], ["O", 0.394, 0.6823, 0.9609], ["N", 0.8609, 0.9064, 0.7264], ["O", 0.9248, 0.541, 0.7198], ["O", 0.7924, 0.8022, 0.8146], ["Ho", 0.2539, 0.8892, 0.6328], ["O", 0.5381, 0.9187, 0.7231], ["O", 0.7929, 0.6512, 0.6051], ["O", 0.8273, 0.0911, 0.7791], ["O", 0.537, 0.6202, 0.9135], ["O", 0.7461, 0.2882, 0.6595], ["Ho", 0.0149, 0.4701, 0.936], ["O", 0.7402, 0.997, 0.6593], ["Sr", 0.3226, 0.843, 0.9354], ["Ho", 0.3393, 0.4814, 0.9344], ["Ho", 0.2997, 0.3456, 0.8173], ["Sr", 0.6651, 0.1526, 0.9321], ["O", 0.0727, 0.0345, 0.7856], ["Ho", 0.8225, 0.8242, 0.876], ["Sr", 0.9697, 0.0666, 0.6855], ["O", 0.1962, 0.5501, 0.9083], ["O", 0.3394, 0.1427, 0.6057], ["Sr", 0.3253, 0.1089, 0.6907], ["O", 0.6775, 0.3625, 0.6054], ["O", 0.1678, 0.2061, 0.7176], ["O", 0.2869, 0.3289, 0.8972], ["Ho", 0.5639, 0.7014, 0.8159], ["Ho", 0.9625, 0.1111, 0.9312], ["N", 0.8815, 0.6858, 0.7647], ["Sr", 0.6974, 0.5246, 0.9335], ["Ho", 0.116, 0.3493, 0.8785], ["O", 0.6681, 0.8145, 0.6058], ["Sr", 0.9089, 0.5625, 0.6319]]}, "structure_after_r2scan": {"lattice_angstrom": [[9.567, 5.524, 0.0], [-9.567, 5.524, 0.0], [0.0, 0.0, 49.456]], "sites_fractional": [["Ga", 0.0043, 0.4952, 0.57], ["Ga", 0.1542, 0.8263, 0.5682], ["Ga", 0.0018, 0.0117, 0.5695], ["Ga", 0.181, 0.3392, 0.5691], ["Ga", 0.3361, 0.6769, 0.5677], ["Ga", 0.3326, 0.158, 0.569], ["Ga", 0.4964, 0.4989, 0.5575], ["Ga", 0.6624, 0.8301, 0.569], ["Ga", 0.4976, 0.9975, 0.5724], ["Ga", 0.6712, 0.3409, 0.5695], ["Ga", 0.8327, 0.6678, 0.5696], ["Ga", 0.8329, 0.1668, 0.5594], ["N", 0.1631, 0.6635, 0.5547], ["N", 0.3296, 0.9921, 0.5553], ["N", 0.1724, 0.1701, 0.555], ["N", 0.3336, 0.508, 0.5528], ["N", 0.5039, 0.839, 0.5545], ["N", 0.4989, 0.3303, 0.5547], ["N", 0.6662, 0.6667, 0.5537], ["N", 0.83, 0.9971, 0.5545], ["N", 0.6655, 0.1704, 0.5554], ["N", 0.8398, 0.5028, 0.5557], ["N", 0.9931, 0.8394, 0.5551], ["N", 0.0075, 0.3311, 0.5547], ["Ga", 0.166, 0.6666, 0.5156], ["Ga", 0.3327, 0.9977, 0.5161], ["Ga", 0.1675, 0.1668, 0.5157], ["Ga", 0.3306, 0.5015, 0.5137], ["Ga", 0.5006, 0.8348, 0.5157], ["Ga", 0.4995, 0.3295, 0.5145], ["Ga", 0.6699, 0.6698, 0.5142], ["Ga", 0.8333, 0.9972, 0.5146], ["Ga", 0.6631, 0.1662, 0.5151], ["Ga", 0.8351, 0.501, 0.5161], ["Ga", 0.9994, 0.8345, 0.5159], ["Ga", 0.0034, 0.3359, 0.5147], ["N", 0.0, 0.5, 0.5019], ["N", 0.1667, 0.8333, 0.5019], ["N", 0.0, 0.0, 0.5019], ["N", 0.1667, 0.3333, 0.5019], ["N", 0.3333, 0.6667, 0.5019], ["N", 0.3333, 0.1667, 0.5019], ["N", 0.5, 0.5, 0.5019], ["N", 0.6667, 0.8333, 0.5019], ["N", 0.5, 0.0, 0.5019], ["N", 0.6667, 0.3333, 0.5019], ["N", 0.8333, 0.6667, 0.5019], ["N", 0.8333, 0.1667, 0.5019], ["Ga", 0.0, 0.5, 0.4623], ["Ga", 0.1667, 0.8333, 0.4623], ["Ga", 0.0, 0.0, 0.4623], ["Ga", 0.1667, 0.3333, 0.4623], ["Ga", 0.3333, 0.6667, 0.4623], ["Ga", 0.3333, 0.1667, 0.4623], ["Ga", 0.5, 0.5, 0.4623], ["Ga", 0.6667, 0.8333, 0.4623], ["Ga", 0.5, 0.0, 0.4623], ["Ga", 0.6667, 0.3333, 0.4623], ["Ga", 0.8333, 0.6667, 0.4623], ["Ga", 0.8333, 0.1667, 0.4623], ["N", 0.1667, 0.6667, 0.4494], ["N", 0.3333, 1.0, 0.4494], ["N", 0.1667, 0.1667, 0.4494], ["N", 0.3333, 0.5, 0.4494], ["N", 0.5, 0.8333, 0.4494], ["N", 0.5, 0.3333, 0.4494], ["N", 0.6667, 0.6667, 0.4494], ["N", 0.8333, 1.0, 0.4494], ["N", 0.6667, 0.1667, 0.4494], ["N", 0.8333, 0.5, 0.4494], ["N", 0.0, 0.8333, 0.4494], ["N", 1.0, 0.3333, 0.4494], ["Ga", 0.1667, 0.6667, 0.4098], ["Ga", 0.3333, 1.0, 0.4098], ["Ga", 0.1667, 0.1667, 0.4098], ["Ga", 0.3333, 0.5, 0.4098], ["Ga", 0.5, 0.8333, 0.4098], ["Ga", 0.5, 0.3333, 0.4098], ["Ga", 0.6667, 0.6667, 0.4098], ["Ga", 0.8333, 1.0, 0.4098], ["Ga", 0.6667, 0.1667, 0.4098], ["Ga", 0.8333, 0.5, 0.4098], ["Ga", 0.0, 0.8333, 0.4098], ["Ga", 1.0, 0.3333, 0.4098], ["N", 0.0, 0.5, 0.3968], ["N", 0.1667, 0.8333, 0.3968], ["N", 0.0, 0.0, 0.3968], ["N", 0.1667, 0.3333, 0.3968], ["N", 0.3333, 0.6667, 0.3968], ["N", 0.3333, 0.1667, 0.3968], ["N", 0.5, 0.5, 0.3968], ["N", 0.6667, 0.8333, 0.3968], ["N", 0.5, 0.0, 0.3968], ["N", 0.6667, 0.3333, 0.3968], ["N", 0.8333, 0.6667, 0.3968], ["N", 0.8333, 0.1667, 0.3968], ["Ga", 0.0, 0.5, 0.3573], ["Ga", 0.1667, 0.8333, 0.3573], ["Ga", 0.0, 0.0, 0.3573], ["Ga", 0.1667, 0.3333, 0.3573], ["Ga", 0.3333, 0.6667, 0.3573], ["Ga", 0.3333, 0.1667, 0.3573], ["Ga", 0.5, 0.5, 0.3573], ["Ga", 0.6667, 0.8333, 0.3573], ["Ga", 0.5, 0.0, 0.3573], ["Ga", 0.6667, 0.3333, 0.3573], ["Ga", 0.8333, 0.6667, 0.3573], ["Ga", 0.8333, 0.1667, 0.3573], ["N", 0.1667, 0.6667, 0.3443], ["N", 0.3333, 1.0, 0.3443], ["N", 0.1667, 0.1667, 0.3443], ["N", 0.3333, 0.5, 0.3443], ["N", 0.5, 0.8333, 0.3443], ["N", 0.5, 0.3333, 0.3443], ["N", 0.6667, 0.6667, 0.3443], ["N", 0.8333, 1.0, 0.3443], ["N", 0.6667, 0.1667, 0.3443], ["N", 0.8333, 0.5, 0.3443], ["N", 0.0, 0.8333, 0.3443], ["N", 1.0, 0.3333, 0.3443], ["H", 0.3333, 1.0, 0.3237], ["H", 0.1667, 0.1667, 0.3237], ["H", 0.3333, 0.5, 0.3237], ["H", 0.5, 0.8333, 0.3237], ["H", 0.6667, 0.6667, 0.3237], ["H", 0.6667, 0.1667, 0.3237], ["H", 0.8333, 0.5, 0.3237], ["H", 0.0, 0.8333, 0.3237], ["H", 1.0, 0.3333, 0.3237], ["Ga", 0.0005, 0.5001, 0.0067], ["Ga", 0.162, 0.8264, 0.0004], ["Ga", 0.0067, 0.0016, 0.9981], ["Ga", 0.1621, 0.3391, 0.9962], ["Ga", 0.343, 0.6668, 0.9964], ["Ga", 0.3351, 0.1668, 0.0046], ["Ga", 0.4947, 0.492, 0.9967], ["Ga", 0.6685, 0.8321, 0.0068], ["Ga", 0.497, 0.0051, 0.9979], ["Ga", 0.6793, 0.3347, 0.996], ["Ga", 0.8308, 0.6699, 0.0003], ["Ga", 0.8234, 0.1526, 0.9969], ["N", 0.1745, 0.6633, 0.0131], ["N", 0.3275, 0.9963, 0.0136], ["N", 0.1698, 0.1748, 0.0117], ["N", 0.3318, 0.4976, 0.0116], ["N", 0.5016, 0.8381, 0.0122], ["N", 0.508, 0.3317, 0.0114], ["N", 0.6571, 0.6591, 0.0137], ["N", 0.8389, 0.9983, 0.0132], ["N", 0.6673, 0.1659, 0.012], ["N", 0.8347, 0.5041, 0.0133], ["N", 0.9996, 0.8347, 0.0136], ["N", 0.9908, 0.3252, 0.0119], ["Ga", 0.1698, 0.6677, 0.0528], ["Ga", 0.3328, 0.9989, 0.0528], ["Ga", 0.1662, 0.1683, 0.052], ["Ga", 0.3331, 0.4997, 0.051], ["Ga", 0.4981, 0.834, 0.0523], ["Ga", 0.503, 0.3348, 0.0517], ["Ga", 0.6648, 0.6638, 0.053], ["Ga", 0.836, 0.0018, 0.0528], ["Ga", 0.6671, 0.1671, 0.0512], ["Ga", 0.8315, 0.5002, 0.0528], ["Ga", 0.9998, 0.834, 0.0523], ["Ga", 0.9988, 0.33, 0.0522], ["N", 0.0, 0.5, 0.0655], ["N", 0.1667, 0.8333, 0.0655], ["N", 0.0, 0.0, 0.0655], ["N", 0.1667, 0.3333, 0.0655], ["N", 0.3333, 0.6667, 0.0655], ["N", 0.3333, 0.1667, 0.0655], ["N", 0.5, 0.5, 0.0655], ["N", 0.6667, 0.8333, 0.0655], ["N", 0.5, 0.0, 0.0655], ["N", 0.6667, 0.3333, 0.0655], ["N", 0.8333, 0.6667, 0.0655], ["N", 0.8333, 0.1667, 0.0655], ["Ga", 0.0, 0.5, 0.105], ["Ga", 0.1667, 0.8333, 0.105], ["Ga", 0.0, 0.0, 0.105], ["Ga", 0.1667, 0.3333, 0.105], ["Ga", 0.3333, 0.6667, 0.105], ["Ga", 0.3333, 0.1667, 0.105], ["Ga", 0.5, 0.5, 0.105], ["Ga", 0.6667, 0.8333, 0.105], ["Ga", 0.5, 0.0, 0.105], ["Ga", 0.6667, 0.3333, 0.105], ["Ga", 0.8333, 0.6667, 0.105], ["Ga", 0.8333, 0.1667, 0.105], ["N", 0.1667, 0.6667, 0.118], ["N", 0.3333, 1.0, 0.118], ["N", 0.1667, 0.1667, 0.118], ["N", 0.3333, 0.5, 0.118], ["N", 0.5, 0.8333, 0.118], ["N", 0.5, 0.3333, 0.118], ["N", 0.6667, 0.6667, 0.118], ["N", 0.8333, 1.0, 0.118], ["N", 0.6667, 0.1667, 0.118], ["N", 0.8333, 0.5, 0.118], ["N", 0.0, 0.8333, 0.118], ["N", 1.0, 0.3333, 0.118], ["Ga", 0.1667, 0.6667, 0.1575], ["Ga", 0.3333, 1.0, 0.1575], ["Ga", 0.1667, 0.1667, 0.1575], ["Ga", 0.3333, 0.5, 0.1575], ["Ga", 0.5, 0.8333, 0.1575], ["Ga", 0.5, 0.3333, 0.1575], ["Ga", 0.6667, 0.6667, 0.1575], ["Ga", 0.8333, 1.0, 0.1575], ["Ga", 0.6667, 0.1667, 0.1575], ["Ga", 0.8333, 0.5, 0.1575], ["Ga", 0.0, 0.8333, 0.1575], ["Ga", 1.0, 0.3333, 0.1575], ["N", 0.0, 0.5, 0.1705], ["N", 0.1667, 0.8333, 0.1705], ["N", 0.0, 0.0, 0.1705], ["N", 0.1667, 0.3333, 0.1705], ["N", 0.3333, 0.6667, 0.1705], ["N", 0.3333, 0.1667, 0.1705], ["N", 0.5, 0.5, 0.1705], ["N", 0.6667, 0.8333, 0.1705], ["N", 0.5, 0.0, 0.1705], ["N", 0.6667, 0.3333, 0.1705], ["N", 0.8333, 0.6667, 0.1705], ["N", 0.8333, 0.1667, 0.1705], ["Ga", 0.0, 0.5, 0.2101], ["Ga", 0.1667, 0.8333, 0.2101], ["Ga", 0.0, 0.0, 0.2101], ["Ga", 0.1667, 0.3333, 0.2101], ["Ga", 0.3333, 0.6667, 0.2101], ["Ga", 0.3333, 0.1667, 0.2101], ["Ga", 0.5, 0.5, 0.2101], ["Ga", 0.6667, 0.8333, 0.2101], ["Ga", 0.5, 0.0, 0.2101], ["Ga", 0.6667, 0.3333, 0.2101], ["Ga", 0.8333, 0.6667, 0.2101], ["Ga", 0.8333, 0.1667, 0.2101], ["N", 0.1667, 0.6667, 0.223], ["N", 0.3333, 1.0, 0.223], ["N", 0.1667, 0.1667, 0.223], ["N", 0.3333, 0.5, 0.223], ["N", 0.5, 0.8333, 0.223], ["N", 0.5, 0.3333, 0.223], ["N", 0.6667, 0.6667, 0.223], ["N", 0.8333, 1.0, 0.223], ["N", 0.6667, 0.1667, 0.223], ["N", 0.8333, 0.5, 0.223], ["N", 0.0, 0.8333, 0.223], ["N", 1.0, 0.3333, 0.223], ["H", 0.3333, 1.0, 0.2436], ["H", 0.1667, 0.1667, 0.2436], ["H", 0.3333, 0.5, 0.2436], ["H", 0.5, 0.8333, 0.2436], ["H", 0.6667, 0.6667, 0.2436], ["H", 0.6667, 0.1667, 0.2436], ["H", 0.8333, 0.5, 0.2436], ["H", 0.0, 0.8333, 0.2436], ["H", 1.0, 0.3333, 0.2436], ["O", 0.4704, 0.0264, 0.963], ["O", 0.6323, 0.7945, 0.854], ["Sr", 0.4886, 0.4835, 0.8693], ["Ho", 0.2126, 0.5278, 0.631], ["O", 0.0258, 0.3702, 0.7596], ["N", 0.3168, 0.5282, 0.8391], ["Sr", 0.2212, 0.0857, 0.7531], ["Sr", 0.3438, 0.4291, 0.6866], ["Ho", 0.6079, 0.8018, 0.9349], ["Ho", 0.1994, 0.1927, 0.6298], ["Ho", 0.2254, 0.6467, 0.8189], ["O", 0.5474, 0.5259, 0.7147], ["Sr", 0.8777, 0.0055, 0.8239], ["O", 0.7003, 0.331, 0.7903], ["O", 0.0458, 0.258, 0.8353], ["N", 0.8212, 0.8686, 0.9204], ["O", 0.7431, 0.3603, 0.9609], ["O", 0.2229, 0.7834, 0.8485], ["O", 0.1304, 0.369, 0.9606], ["Sr", 0.5718, 0.4669, 0.7615], ["O", 0.1546, 0.9129, 0.9074], ["Ho", 0.1652, 0.0681, 0.879], ["O", 0.5519, 0.2045, 0.7125], ["O", 0.4444, 0.8083, 0.8115], ["Ho", 0.5321, 0.1918, 0.6323], ["Ho", 0.4397, 0.844, 0.7693], ["Ho", 0.2621, 0.4876, 0.7545], ["O", 0.8013, 0.6913, 0.9656], ["Sr", 0.6455, 0.1654, 0.7532], ["O", 0.2775, 0.1459, 0.8392], ["O", 0.0984, 0.3055, 0.6553], ["O", 0.0011, 0.0685, 0.6052], ["O", 0.1281, 0.7783, 0.9657], ["Ho", 0.9386, 0.131, 0.7486], ["Sr", 0.6745, 0.4301, 0.6903], ["Ho", 0.6303, 0.0767, 0.6898], ["O", 0.5362, 0.9138, 0.912], ["O", 0.4245, 0.6148, 0.6511], ["O", 0.7522, 0.5896, 0.8735], ["Ho", 0.9322, 0.742, 0.7129], ["Sr", 0.0274, 0.6926, 0.8785], ["Ho", 0.5297, 0.841, 0.6332], ["O", 0.0052, 0.1129, 0.8875], ["O", 0.0019, 0.565, 0.8084], ["O", 0.2656, 0.5485, 0.7144], ["O", 0.3038, 0.3337, 0.775], ["Sr", 0.1382, 0.9053, 0.8171], ["N", 0.5348, 0.6899, 0.7655], ["Sr", 0.2556, 0.7542, 0.7006], ["Sr", 0.4917, 0.1903, 0.8143], ["O", 0.4248, 0.3021, 0.6546], ["O", 0.1678, 0.6802, 0.6527], ["Ho", 0.8248, 0.8159, 0.7695], ["O", 0.1493, 0.9012, 0.7165], ["O", 0.7897, 0.0855, 0.9618], ["O", 0.2318, 0.6659, 0.7703], ["O", 0.2601, 0.3811, 0.6035], ["Sr", 0.7782, 0.5524, 0.8194], ["Sr", 0.4255, 0.7736, 0.8712], ["O", 0.4717, 0.4565, 0.9608], ["Ho", 0.5961, 0.7463, 0.722], ["O", 0.8376, 0.6703, 0.6709], ["O", 0.094, 0.7864, 0.6032], ["N", 0.5036, 0.0028, 0.6099], ["Sr", 0.0183, 0.3867, 0.7008], ["Sr", 0.9039, 0.3103, 0.8042], ["Ho", 0.9989, 0.5684, 0.761], ["O", 0.3435, 0.6938, 0.6041], ["O", 0.5144, 0.4416, 0.8195], ["O", 0.4019, 0.0325, 0.7771], ["O", 0.4254, 0.9854, 0.6653], ["Sr", 0.544, 0.5245, 0.6225], ["Sr", 0.864, 0.2001, 0.63], ["Sr", 0.8762, 0.8492, 0.6326], ["O", 0.9138, 0.2792, 0.9114], ["O", 0.9409, 0.6062, 0.923], ["O", 0.139, 0.9981, 0.6529], ["Ho", 0.9884, 0.8204, 0.9401], ["O", 0.0006, 0.8909, 0.8556], ["O", 0.8241, 0.1659, 0.716], ["O", 0.0086, 0.4473, 0.6059], ["O", 0.0403, 0.0222, 0.9619], ["O", 0.3894, 0.6835, 0.9602], ["N", 0.8304, 0.8864, 0.7262], ["O", 0.9977, 0.5789, 0.7163], ["O", 0.7669, 0.7572, 0.8112], ["Ho", 0.2464, 0.887, 0.6333], ["O", 0.5123, 0.8967, 0.7233], ["O", 0.7898, 0.6491, 0.6052], ["O", 0.7927, 0.0829, 0.782], ["O", 0.5155, 0.6212, 0.9103], ["O", 0.7234, 0.2657, 0.66], ["Ho", 0.0024, 0.4595, 0.9355], ["O", 0.7251, 0.9831, 0.6593], ["Sr", 0.3104, 0.8409, 0.9342], ["Ho", 0.3246, 0.4761, 0.9326], ["Ho", 0.2671, 0.324, 0.8185], ["Sr", 0.6587, 0.1496, 0.9322], ["O", 0.0249, 0.005, 0.7831], ["Ho", 0.7963, 0.802, 0.8771], ["Sr", 0.9501, 0.0469, 0.6879], ["O", 0.1794, 0.5355, 0.9085], ["O", 0.3321, 0.1396, 0.6059], ["Sr", 0.3183, 0.0986, 0.6904], ["O", 0.665, 0.3554, 0.606], ["O", 0.1307, 0.2083, 0.7202], ["O", 0.2738, 0.3234, 0.8969], ["Ho", 0.5408, 0.6761, 0.8144], ["Ho", 0.9437, 0.0942, 0.9309], ["N", 0.8487, 0.6436, 0.7573], ["Sr", 0.6905, 0.5222, 0.932], ["Ho", 0.097, 0.3347, 0.8786], ["O", 0.661, 0.8121, 0.6058], ["Sr", 0.9118, 0.5654, 0.6326]]}, "definitions": "The barrier for holes is the channel's valence edge less the insulator's, and that for electrons is the insulator's conduction edge less the channel's. By our own rule, the glass's valence edge passes over one filled level for every 20 anions, which in oxides usually puts it 0.2 to 0.7 eV under the highest, and with nitrogen can put it further. Its conduction edge passes over up to as many empty levels that are spread over fewer than ten atoms.", "run_times": ["r²SCAN and HSE06 on the channel's crystal in our DFT code (4 atoms): 11 s on 16 vCPUs (Intel Xeon).", "melt, quench and vibrations of the glass with PET-MAD, 6 runs (101 atoms): 872 to 2,084 s each on 4 vCPUs (AMD EPYC, Intel Xeon).", "r²SCAN relaxation of the glass in our DFT code, 6 runs (101 atoms): 338 to 835 s each on 16 vCPUs (AMD EPYC, Intel Xeon).", "levels of the glass in our DFT code, once with HSE06 and twice with dielectric-dependent PBE0, 6 runs (101 atoms): 311 to 2,455 s each on 16 vCPUs (AMD EPYC, Intel Xeon).", "melt and quench of the insulator on the channel with PET-MAD, 10 runs (282 atoms): 1,030 to 6,044 s each on 16 vCPUs (AMD EPYC, Intel Xeon).", "r²SCAN relaxation of the stack in our DFT code, 10 runs (372 atoms): 423 to 3,792 s each on 16 vCPUs (AMD EPYC, Intel Xeon)."]}